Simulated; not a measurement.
{"formula": "AgCu2SbS4", "space_group": "I-42m", "property": "dielectric response", "method": {"name": "r²SCAN perturbation theory, at 0 K", "program": "dft", "known_error": "In our tests against measurements, in r²SCAN, electronic permittivities were typically 5% off (81 crystals)."}, "notes": ["HSE06, or a U, can also open a gap in a crystal that is really a metal, and an insulator's response then doesn't apply to it.", "The remaining notes are on the crystal's structure and ground state.", "The ground state's two gaps alone don't show whether spin–orbit coupling has inverted the bands.", "r²SCAN puts Cu's and Ag's filled d levels too high, so such a compound's gap is typically 0.6 to 1.1 eV too narrow, and can close."], "structure": {"cell": {"a": 5.579, "c": 10.71}, "sites": [["Ag", "2a", 0, 0, 0], ["Cu", "4d", 0, 0.5, 0.25], ["Sb", "2b", 0, 0, 0.5], ["S", "8i", 0.2402, 0.2402, 0.3603]], "relaxed_in": "r²SCAN", "starting_structure": "a calculated one from the Alexandria database"}, "values": {"static_permittivity": null, "electronic_permittivity": null, "ionic_permittivity": null, "refractive_index": null, "principal_refractive_indices": null, "birefringence": null, "reflectance_below_the_gap": null, "electronic_polarisability_Å3_per_formula_unit": null, "static_permittivity_tensor": null, "electronic_permittivity_tensor": null, "born_charges_e": null, "infrared_active_frequencies_cm-1": null, "permittivity_that_each_adds": null, "other_optical_frequencies_cm-1": null, "highest_polar_longitudinal_frequency_cm-1": null}, "ground_state": {"method": "r²SCAN", "program": "dft", "energy_above_hull_meV_per_atom": 18, "magnetic_order": "none"}, "notes_on_the_results": {"notes": ["No permittivity is given. In r²SCAN the crystal has no gap, so it screens a steady field completely.", "The crystal has no gap in r²SCAN, and a separate run found one of 0.71 eV in HSE06. Band gap in HSE06, with spin–orbit coupling: 0.71 eV, against 0.71 eV without it."]}}